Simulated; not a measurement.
{"formula": "Ag2HgSnS4", "space_group": "Pmn2_1", "property": "Bader charges", "method": {"name": "r²SCAN+rVV10, with Bader's analysis of the density", "program": "our DFT code", "known_error": "In our tests on over 100 crystals, our DFT code's and VASP's mean charges of an element differed by 0.01 e in the median, and by about 0.3 e at most, in perchlorates, where our DFT code's match a calculation with all the electrons."}, "notes": ["A Bader charge is not an oxidation state: in a salt it's usually smaller, and in an alloy it also counts how the atoms share the space.", "Our own script averages the atoms' charges, and gives any maximum of the density on a bond between two like atoms of a non-metal or metalloid to those atoms.", "The values leave out spin–orbit coupling.", "The remaining notes are on the crystal's structure and ground state.", "The ground state's two gaps alone don't show whether spin–orbit coupling has inverted the bands.", "r²SCAN+rVV10 puts Cu's and Ag's filled d levels too high, so such a compound's gap is typically 0.6 to 1.1 eV too narrow, and can close."], "values": {"mean_charges_e": {"Ag": 0.44, "Hg": 0.6, "Sn": 1.58, "S": -0.76}, "mean_basin_volumes_Å3": {"Ag": 22.3, "Hg": 24.8, "Sn": 18.7, "S": 26.6}}, "structure": {"cell": {"a": 8.003, "b": 7.174, "c": 6.772}, "sites": [["Ag", "4b", 0.2545, 0.1692, 0], ["Hg", "2a", 0, 0.647, 0.0154], ["Sn", "2a", 0, 0.3323, 0.5142], ["S", "2a", 0, 0.3208, 0.158], ["S", "2a", 0, 0.6474, 0.6361], ["S", "4b", 0.243, 0.1636, 0.6296]], "relaxed_in": "r²SCAN+rVV10", "starting_structure": "a calculated one from the Materials Project"}, "ground_state": {"method": "r²SCAN+rVV10", "program": "our DFT code", "energy_above_hull_meV_per_atom": 17, "magnetic_order": "none"}, "run_times": {"this_property": ["Our DFT code, r²SCAN+rVV10 single point with Bader charges (16 atoms, 96 k-points): 49 s on 4 vCPUs (AMD EPYC)."]}}